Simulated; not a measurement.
{"formula": "Pd5Sb2", "space_group": "C2/m", "property": "optical response and colour of a metal", "method": {"name": "r²SCAN", "program": "dft", "known_error": "In our tests on 21 metals, its reflectance near 633 nm missed the measured one by 4 percentage points in the median, but by 19 to 28 in copper, TiN and AuAl₂, and in an earlier test by 38 in VN."}, "notes": ["The spectrum is that of independent particles, without local fields or spin–orbit coupling. The free electrons' damping isn't calculated, but taken as 0.1 eV. The transitions between bands are smeared by 0.1 eV, and their lifetimes, which would smooth peaks and dips, are left out.", "A reflectance is a flat surface's at normal incidence, and the colour is that of its mirror reflection in daylight. They and ε are means over polarisations. The film is free-standing and has that mean ε, and the sunlight is AM1.5G. The sphere is far smaller than the wavelength, and a value for a range is a mean over photon energy.", "The lowest plasmon is taken as the first energy at which ε₁ rises through zero with an ε₂ under 2, or under 5 if that zero is sharp. The strongest peak of energy loss can lie far higher. Over 8 eV ε₁ often grazes zero, so the plasmon can be many eV wide, and another zero could have counted. Its energy hasn't been tested against measurement."], "caution": "The crystal's structure or ground state is in some doubt; see the notes after the results.", "values": {"unscreened_plasma_energy_of_free_electrons_eV": 4.63, "least_unscreened_plasma_energy_over_polarisations_eV": 4.16, "polarisation_of_plasmon_and_onset": "in the direction in which the crystal conducts best", "lowest_plasmon_eV": 14.13, "interband_onset_eV": null, "reflectance_percent": {"450 nm": 48, "550 nm": 53, "633 nm": 55, "650 nm": 56}, "permittivity_at_633_nm": {"ε1": -4.0, "ε2": 16}, "interband_ε2": {"0.5 eV": 56, "0.75 eV": 49, "1 eV": 33, "1.25 eV": 23, "1.5 eV": 18, "2 eV": 15, "3 eV": 9.5, "5 eV": 6.0}, "plasmonic_quality_−ε1/ε2_at_633_nm": 0.26, "colour_CIELAB": {"L*": 78, "a*": 0, "b*": 5, "C*": 5}, "sunlight_absorbed_by_an_opaque_piece_percent": 38, "daylight_through_a_10_nm_film_percent": 31, "width_of_hyperbolic_range_eV": 0.0, "absorption_of_a_small_sphere_in_water_um2_per_um3": {"400 to 700 nm": 22, "700 to 1350 nm": 5.9}, "mean_interband_ε2_from_800_to_2500_nm": 34}, "structure": {"cell": {"a": 14.274, "b": 5.676, "c": 6.634, "beta": 117.76}, "sites": [["Pd", "4g", 0, 0.2492, 0], ["Pd", "4i", 0.0898, 0, 0.4253], ["Pd", "4i", 0.3989, 0, 0.2205], ["Pd", "8j", 0.2296, 0.2491, 0.2431], ["Sb", "4i", 0.1248, 0, 0.8569], ["Sb", "4i", 0.3847, 0, 0.6086]], "relaxed_in": "r²SCAN", "starting_structure": "a calculated one from the Open Quantum Materials Database"}, "ground_state": {"method": "r²SCAN", "program": "dft", "energy_above_hull_meV_per_atom": 16, "magnetic_order": "none"}, "notes_on_the_results": {"notes": ["The free electrons' plasma energy is 4.63 eV (5.2 at 13° from c, 4.4 along b and 4.2 at 15° from a). The plasmon is given for light polarised in the direction in which the crystal conducts best. That polarisation's ε₁ first rises through zero at 3.30 eV, but with an ε₂ of 7.9 that is too damped to count as a plasmon. The lowest zero that is sharp, or has little loss, is the plasmon at 14.13 eV.", "For light polarised in the direction in which the crystal conducts best, the ε₂ of the transitions between bands is already over 1 at 0.3 eV, the lowest energy that is looked at, so no onset is given. A clear window, in which it stays under 1 just above the plasmon, is looked for only where the plasmon lies under 5 eV.", "At 633 nm, depending on the polarisation, the reflectance runs from 54 to 57%, a contrast of 4 points by the unrounded values.", "The absorption of a small sphere of it in water has no strong, clear peak between 0.5 and 5 eV, but rises to 64 μm² per μm³ by 5 eV. The sphere's plasmon needs ε₁ near −3.5 and a small ε₂.", "From 3.23 eV to 4.53 eV, ε₁ is negative for one polarisation and positive for another, and that is the widest of several such stretches. But to count as hyperbolic it has to be larger in size than ε₂ in both, and no such range is 0.05 eV wide. Within that stretch it comes nearest at 4.11 eV, where ε is −0.85 + 8.1i along b and 0.89 + 8.5i at 19° from a.", "The remaining notes are on the crystal's structure and ground state.", "Another structure of this formula, a measured one (COD 9012382) in space group P6_3cm, lies 15 meV per atom below the crystal."]}, "run_times": {"this_property": ["r²SCAN single point with independent-particle optics (14 atoms, 256 k-points, 244 bands, k·p interpolation between the k-points): 3.2 min on 16 vCPUs (Intel Xeon)."]}}